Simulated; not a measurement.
{"formula": "NbF5", "space_group": "C2/m", "property": "an error bar on a formation energy", "method": {"name": "BEEF-vdW's ensemble, starting from the crystal as relaxed in r²SCAN+rVV10", "program": "VASP 6.6.1", "settings": {"compare": "elements"}, "run_in": "BEEF-vdW", "as_run": ["Energies in BEEF-vdW, by VASP. Each spread is one standard deviation over its ensemble of functionals, with the structures and densities held.", "The crystal was relaxed again in BEEF-vdW, without spin, as its ground state had no moments, and its volume grew by 19.4%."], "by_quantity": ["formation energy: BEEF-vdW, with its ensemble's spread"], "in_general": "The crystal, its elements and competing phases are relaxed in BEEF-vdW, which has an ensemble of variants (Wellendorff et al., 2012). All variants are GGAs with the same dispersion, so their spread misses shared errors. Of our 124 nonmagnetic compounds, 65% had a measured enthalpy within one spread. BEEF-vdW's formation enthalpies averaged 0.18 eV per atom too shallow for insulators, 0.12 for carbides, nitrides and borides, and about right for intermetallics. VASP gives the energies, their parts, forces and stresses, and ASE makes the ensemble's members from the parts. Our own scripts step the structures to their minima, take differences between phases, and work out the members' spread and shares."}, "notes": ["Energies in BEEF-vdW, by VASP. Each spread is one standard deviation over its ensemble of functionals, with the structures and densities held.", "It wasn't set against any competing phase."], "caution": "Some of these results are doubtful; see the notes after them.", "values": {"formation_energy_in_BEEF-vdW_in_eV_per_atom": "-3.204 (relaxed again to a c axis 9% longer than its ground state's)", "spread_of_the_formation_energy_over_BEEF-vdW's_ensemble_in_eV_per_atom": "0.203 (relaxed again to a c axis 9% longer than its ground state's)"}, "structure": {"cell": {"a": 9.361, "b": 14.164, "c": 4.869, "beta": 98.75}, "sites": [["Nb", "4g", 0, 0.2061, 0], ["Nb", "4i", 0.2633, 0, 0.7387], ["F", "4i", 0.1273, 0, 0.4196], ["F", "4i", 0.3497, 0, 0.1117], ["F", "8j", 0.1138, 0.1873, 0.3436], ["F", "8j", 0.1218, 0.2911, 0.8718], ["F", "8j", 0.1237, 0.0966, 0.8788], ["F", "8j", 0.1277, 0.4017, 0.3585]], "relaxed_in": "r²SCAN+rVV10", "starting_structure": "a calculated one from the Materials Project"}, "notes_on_the_results": {"notes": ["The crystal was relaxed again in BEEF-vdW, without spin, as its ground state had no moments, and its volume grew by 19.4%.", "Formation energy: −3.204 eV per atom, with a spread of 0.203, from bcc Nb (space group Im-3m) and F₂ molecules.", "In BEEF-vdW the crystal relaxed again to a c axis 9% longer than its ground state's. So a difference from a value for the ground state's structure may be partly the structure's."], "on_the_method": {"uncertainty_of_the_calculation": {"formation energy": "0.2 eV per atom"}}}, "run_times": {"this_calculation": ["VASP, BEEF-vdW single point (24 atoms, 16 k-points, light settings): 66 s on 32 vCPUs (AMD EPYC).", "The learned potential PET-OMat, finite-difference Hessian to precondition DFT's relaxation, 3 runs (24 atoms): 10 to 11 s each on 4 vCPUs (AMD EPYC), summing to 32 s.", "VASP, BEEF-vdW relaxation, 3 runs (24 atoms): from 7.0 min (54 k-points, 3 steps) to 12 min (16 k-points, 10 steps) on 32 vCPUs, summing to 26 min.", "VASP, BEEF-vdW single point with its error ensemble (24 atoms, 54 k-points): 2.4 min on 32 vCPUs (Intel Xeon).", "VASP, BEEF-vdW single point with its error ensemble, 2 runs: 22 s (1 atom, 19×19×19 k-mesh) and 3.0 min (2 atoms, 1 k-point) on 16 vCPUs.", "Together these used 16 vCPU-hours."]}}